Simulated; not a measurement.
{"formula": "ThO2", "space_group": "Fm-3m", "property": "refractive index and optical absorption", "method": {"name": "r²SCAN by independent particles, moved to HSE06's gap, without excitons, local fields, phonons or spin–orbit coupling", "program": "dft", "known_error": "In our tests on 54 crystals with direct gaps over 1.2 eV, it missed the refractive index measured below the gap by 3% on average, while Abbe numbers were about a quarter too high, and absorption near the edge was often only half the measured."}, "notes": ["The onsets share the error of HSE06's gap. In our tests on 19 crystals other than halides to which it gave over 6 eV, HSE06 missed the measured gap, mostly an edge of absorption, by 0.65 eV on average, and was usually too narrow.", "Coordinates of k are in the reciprocal axes of the conventional cell.", "The remaining notes are on the crystal's structure and ground state.", "The gap in r²SCAN is typically 20 to 30% too narrow, by our tests."], "values": {"refractive_index_at_long_wavelengths": 2.04, "electronic_permittivity": 4.17, "refractive_index_at_589_nm": 2.07, "abbe_number": 50, "onset_of_direct_absorption_at_1_per_μm_eV": 6.35, "onset_above_band_gap_eV": 0.23, "onset_of_direct_absorption_at_10_per_μm_eV": 7.01, "direct_absorption_at_589_nm_per_μm": 0, "efficiency_of_an_ideal_solar_cell_0.5_μm_thick_by_direct_absorption_percent": 0.0}, "measured": ["The measured refractive index is 2.105, for light of 589 nm (quoted by Peterson and Curtis, ORNL-4603, 1970).", "An index that is measured with visible or near-infrared light lies above its long-wavelength limit, and the more so the nearer the light is to the gap.", "Measured: electronic permittivity 4.7 (295 K, infrared ellipsometry).", "Measured: electronic permittivity 4.3 (square of refractive index above lattice frequencies).", "Measured: refractive index 2.1113 (at 589 nm).", "Measured: refractive index 2.17 (at 589 nm).", "Measured: refractive index 2.2 (visible spectrum)."], "structure": {"cell": {"a": 5.602}, "sites": [["Th", "4a", 0, 0, 0], ["O", "8c", 0.25, 0.25, 0.25]], "relaxed_in": "r²SCAN", "starting_structure": "a measured one from the Crystallography Open Database"}, "ground_state": {"method": "r²SCAN", "program": "dft", "energy_above_hull_meV_per_atom": 0, "magnetic_order": "none"}, "notes_on_the_results": {"notes": ["Every transition is moved up by 1.22 eV, which makes the least direct gap 6.21 eV, as in HSE06. The band gap in HSE06 is 6.12 eV, and without phonons nothing is absorbed between the two.", "The transition across r²SCAN's least direct gap, at a point near k = (0.6, 0.6, 0), is weak: its Kane energy 2|p|²/m is 0.01 eV, as a mean over polarisations. The first transition at that point whose mean Kane energy is 1 eV or more lies 1.20 eV higher.", "Up to 13 eV, the mean ε₂, smoothed, has peaks of 6.3 at 9.0 eV and 9.0 at 12.0 eV."]}, "run_times": {"this_property": ["HSE06 single point with band energies (3 atoms, 5×5×5 k-mesh, bands at 5 k-points): 4 s on 16 vCPUs (AMD EPYC).", "r²SCAN single point with independent-particle optics, 2 runs (3 atoms, 7×7×7 k-mesh): 3 s (1 k-point for the optics, 19 empty bands) and 6 s (23 empty bands) on 4 vCPUs (AMD EPYC).", "Together these used 1.7 vCPU-minutes."]}}